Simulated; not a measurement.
{"formula": "Rb3AuO", "space_group": "Pm-3m", "property": "effective masses", "method": {"name": "r²SCAN+rVV10 without spin–orbit coupling or phonons, as the bare bands' conductivity masses, averaged over each edge's carriers at 300 K", "program": "The DFT code and BoltzTraP2 26.3.1"}, "notes": ["The distance to the next band is the least at one k-point, among the states within 0.1 eV of the edge.", "Spin–orbit coupling on its heavy atoms can change the masses markedly.", "The remaining notes are on the crystal's structure and ground state.", "A real form can lie above another if it is made at high pressure or temperature. DFT can also misrank two forms, as r²SCAN puts rutile above anatase, and hcp Co above bcc.", "The ground state's two gaps alone don't show whether spin–orbit coupling has inverted the bands."], "caution": "Some of these results are doubtful; see the notes after them.", "structure": {"cell": {"a": 5.45}, "sites": [["Rb", "3c", 0, 0.5, 0.5], ["Au", "1a", 0, 0, 0], ["O", "1b", 0.5, 0.5, 0.5]], "relaxed_in": "r²SCAN+rVV10", "starting_structure": "a measured one from the Crystallography Open Database"}, "values": {"electron_mass_mₑ": 0.38, "electron_density_of_states_mass_mₑ": 0.75, "effective_density_of_conduction_states_at_300_K_per_cm3": 1.6e+19, "conduction_bottom_at": "X", "distance_to_the_next_conduction_band_eV": 2.03, "hole_mass_mₑ": 1.5, "hole_density_of_states_mass_mₑ": 6.0, "effective_density_of_valence_states_at_300_K_per_cm3": 3.7e+20, "valence_top_at": "Γ", "distance_to_the_next_valence_band_eV": 0.0}, "ground_state": {"method": "r²SCAN+rVV10", "program": "dft", "energy_above_hull_meV_per_atom": 35, "magnetic_order": "none"}, "notes_on_the_results": {"notes": ["Three bands meet at the valence top.", "The gap of these bands, 0.19 eV, is well under HSE06's with spin–orbit coupling, 0.94, so their edges may be other states than the real ones, or have other shapes.", "The remaining notes are on the crystal's structure and ground state.", "Another structure of this formula, one built by analogy with a form of Rb₃OCl, in space group Pnma, lies 27 meV per atom below the crystal.", "In r²SCAN+rVV10, a gap as narrow as this crystal's is often half the real one, or less."], "on_the_method": {"known_error": "These bands' gap is far from HSE06's, which our tests don't cover, and a light band's mass can then be off by a factor of two or more."}}, "run_times": {"this_property": ["r²SCAN+rVV10 single point with band energies, 3 runs (5 atoms, 128 k-points): from 6 s (bands at 1 k-point) to 13 s (bands at 132 k-points) on 4 vCPUs (AMD EPYC), summing to 27 s.", "r²SCAN+rVV10 single point with band energies, 4 runs (5 atoms, 128 k-points): from 5 s (bands at 244 k-points) to 9 s (bands at 320 k-points) on 16 vCPUs (AMD EPYC), summing to 27 s.", "BoltzTraP2, band interpolation and Boltzmann transport (5 atoms, 4 bands, 618 irreducible k-points): 23 s on 4 vCPUs (Intel Xeon).", "Together these used 11 vCPU-minutes."]}}